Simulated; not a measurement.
{"formula": "Na4Zr2Ge3O12", "space_group": "R-3c", "property": "elastic stiffness", "method": {"name": "r²SCAN, from the stresses under strains of about 1% with the atoms relaxed, at 0 K", "program": "dft", "known_error": "In our tests of r²SCAN on semiconductors and insulators without moments, the bulk modulus was typically 6% from the measured one (167 crystals), and the shear modulus 4%, mostly too high (57)."}, "notes": ["The constants are the independent ones, in Voigt's notation, with x along a and y in the plane of a and b.", "The first three moduli are a polycrystal's, as Hill's means of Reuss's and Voigt's bounds, and they give the sound speeds and the Debye temperature. The hydrostatic bulk modulus is a single crystal's, in the limit of zero pressure. The minimum conductivity is Cahill's estimate of what vibrations alone would carry in the same solid fully disordered, at high temperature, and isn't the crystal's.", "An elastically stable crystal can still have unstable vibrations.", "The remaining notes are on the crystal's structure and ground state.", "The gap in r²SCAN is typically 20 to 30% too narrow, by our tests."], "values": {"bulk_modulus_GPa": 94.0, "shear_modulus_GPa": 50.9, "young_modulus_GPa": 129, "poisson_ratio": 0.27, "elastically_stable": true, "elastic_constants_GPa": {"C11": 192, "C12": 80.8, "C13": 56.9, "C33": 112, "C44": 51.1, "C14": -4.5}, "density_g_per_cm3": 3.91, "hydrostatic_bulk_modulus_GPa": 89.6, "bulk_modulus_bounds_GPa": [89.6, 98.5], "shear_modulus_bounds_GPa": [50.0, 51.8], "universal_anisotropy_index": 0.27, "bulk_over_shear_modulus": 1.85, "young_moduli_along_x_y_z_GPa": [146, 146, 88.7], "linear_compressibilities_along_x_y_z_per_TPa": [2.29, 2.29, 6.58], "longitudinal_sound_speed_km_per_s": 6.44, "transverse_sound_speed_km_per_s": 3.61, "mean_sound_speed_km_per_s": 4.02, "debye_temperature_K": 498, "minimum_lattice_thermal_conductivity_W_per_m_K": 1.3}, "structure": {"cell": {"a": 9.502, "c": 22.302}, "sites": [["Na", "6b", 0, 0, 0], ["Na", "18e", 0.3794, 0, 0.25], ["Zr", "12c", 0, 0, 0.1438], ["Ge", "18e", 0.7044, 0, 0.25], ["O", "36f", 0.0141, 0.1962, 0.6864], ["O", "36f", 0.0182, 0.1784, 0.4192]], "relaxed_in": "r²SCAN", "starting_structure": "a calculated one from the Materials Project"}, "ground_state": {"method": "r²SCAN", "program": "dft", "energy_above_hull_meV_per_atom": 14, "magnetic_order": "none"}, "notes_on_the_results": {"notes": ["The remaining notes are on the crystal's structure and ground state.", "The crystal's relaxation began in space group R-3 with 42 atoms in the primitive cell, and ended within 0.03 Å of the higher symmetry of space group R-3c."]}, "run_times": {"this_property": ["r²SCAN relaxation in a fixed cell for the elastic constants, 5 runs (42 atoms, 50 k-points): from 14 s (1 step) to 2.5 min (7 steps) on 16 vCPUs, summing to 7.2 min."]}}